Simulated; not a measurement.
{"formula": "CsBaSbF6", "space_group": "P3", "property": "orbital make-up of the electronic states", "method": {"name": "r²SCAN, with Löwdin's projections of the states", "program": "our DFT code", "known_error": "In our tests on 61 crystals, our DFT code and VASP agreed within 0.05 eV on a centre and 1 point on a share nine times in ten, but another choice of orbitals often changes a share by 10 to 60% of itself, and typically moves a centre by 0.1 eV, or by 0.3 for an early metal's d and 0.7 for a metal's p."}, "notes": ["Our DFT code projects the states on free atoms' orbitals, made orthogonal by Löwdin's method, and our own script averages over energy, so counts and shares are approximate.", "A shell's centre is the mean energy of the middle 80% of its filled states, over all its element's atoms, and its marks are the means around their 10% and 90% points. Its count includes its share of the bonds, so a formally empty shell has one too.", "What a shell has below the lowest energy that is counted, as in the 2s bands of N, O and F, is left out, so its count can be short.", "Energies are from the valence-band top, and states are counted down to −12 eV, or −17 for Cs 5p, Ba 5p and Sb 5s. A shell may have gaps between its marks, so its centre is a mean and needn't be a level. Weight in a distant band can pull a mark far out, and the centre too.", "The shares of the highest filled and the lowest empty state are means over any states that are degenerate with them. Those within 0.3 eV can differ, since a flatter band nearby can outweigh that state.", "The rest of the states lies in shells that aren't named, such as most elements' outer s, or in no orbital, as between the atoms. Most metals' empty p shells aren't projected on, so their neighbours' counts and shares take in part of that weight.", "The empty d shell of Ba is projected on for the shares, and not for the counts.", "The empty d shell of Cs isn't projected on, so the other atoms' shares take in part of that weight.", "The d shell of Ba is wide enough to take in part of the neighbours' states, so its weight in the filled states can be too high.", "These states are calculated without spin–orbit coupling, which would split Ba 5p, Cs 5p and Sb 5p.", "The remaining notes are on the crystal's structure and ground state.", "The gap of a halide in r²SCAN is typically 25 to 35% too narrow, by our tests."], "values": {"filled_shells": {"Cs 5p": {"electrons_per_atom": 5.9, "centre_eV": -6.39, "lower_mark_eV": -6.7, "upper_mark_eV": -4.8}, "Ba 5p": {"electrons_per_atom": 5.9, "centre_eV": -10.28, "lower_mark_eV": -10.4, "upper_mark_eV": -9.3}, "Sb 5s": {"electrons_per_atom": 1.7, "centre_eV": -5.14, "lower_mark_eV": -8.3, "upper_mark_eV": -0.1}, "Sb 5p": {"electrons_per_atom": 1.1, "centre_eV": -4.1, "lower_mark_eV": -5.1, "upper_mark_eV": -0.5}, "F 2p": {"electrons_per_atom": 5.7, "centre_eV": -3.01, "lower_mark_eV": -5.1, "upper_mark_eV": -1.9}}, "shares_within_0.3_eV_of_the_valence_band_top_percent": {"F 2p": 57, "Sb 5s": 30, "Sb 5p": 8, "Ba 5d": 1, "the rest": 3}, "shares_within_0.3_eV_of_the_conduction_band_bottom_percent": {"Sb 5p": 51, "F 2p": 12, "Ba 5d": 8, "Sb 5s": 2, "the rest": 27}, "shares_of_the_highest_filled_state_percent": {"F 2p": 57, "Sb 5s": 32, "Sb 5p": 8, "Ba 5d": 2, "the rest": 2}, "shares_of_the_lowest_empty_state_percent": {"Sb 5p": 51, "F 2p": 11, "Ba 5d": 6, "the rest": 32}}, "structure": {"cell": {"a": 6.72, "c": 4.163}, "sites": [["Cs", "1a", 0, 0, 0], ["Ba", "1b", "1/3", "2/3", 0.4099], ["Sb", "1c", "2/3", "1/3", 0.7842], ["F", "3d", 0.0575, 0.4483, 0.9058], ["F", "3d", 0.4041, 0.2678, 0.4763]], "relaxed_in": "r²SCAN", "starting_structure": "a calculated one from the Alexandria database"}, "ground_state": {"method": "r²SCAN", "program": "our DFT code", "energy_above_hull_meV_per_atom": 46, "magnetic_order": "none"}, "notes_on_the_results": {"notes": ["The highest energy at which Cs 5p holds most of the states is −6.03 eV, and the next band begins 1.15 eV above that. The highest energy at which Ba 5p holds most of the states is −10.08 eV, and the next band begins 1.80 eV above that."]}, "run_times": {"this_property": ["Our DFT code, r²SCAN single point with density of states, 2 runs (9 atoms, 150 k-points, 1,300-point k-mesh for the density of states): 16 to 28 s each on 16 vCPUs (Intel Xeon).", "Of these, the runs added for the analysis of the shells (methods run: r²SCAN) used 4.3 vCPU-minutes.", "Of these, the runs added for the analysis of the band edges (methods run: r²SCAN) used 7.5 vCPU-minutes.", "A calculation may also rest on runs that weren't added for it."]}}